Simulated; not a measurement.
{"material": "amorphous SiO₂/largely crystalline HfO₂ with an oxide layer of 50% Po and 50% Zr", "family": "dipole layers between amorphous silica and largely crystalline hafnia", "design": {"dopant": "Zr", "codopant": "Po", "share": 50}, "added_cations_1e14_per_cm2": {"Po": 3.63, "Zr": 3.63}, "method": "Learned potentials made this structure. NEP89 quenched the two films, and PET-MAD relaxed them, and then, with every mass set to 25 u, melted the middle of the stack at 5000 K, held it at 3200 K for 4.5 ps, cooled it to 1400 K in 9 ps and then to 100 K, and relaxed it. r²SCAN at 500 eV (PAW, Γ point, dipole correction) then relaxed it for up to 12 steps, towards 0.12 eV/Å. Atoms tagged 0 stayed where the potentials put them, and those tagged 2 moved as one body. The undoped stacks' and crystalline oxides' values were calculated beforehand in the DFT code, with the same PAW files. A threshold shift is the vacuum step of a blank, which is the same stack with a layer of HfO₂, less this stack's.", "check_against_measurements": "This method missed its check: for six elements, differences between mean shifts were 0.32 V off, where 0.25 was allowed and predicting no change gives 0.44. That supports a large change's direction, and not its size. The other quantities are unchecked. No measured shift was compared for Po. No measured shift was compared for Zr.", "limits": "There is no silicon channel, gate metal or fixed charge, and the layer was put at the interface by hand. The potentials have no explicit long-range electrostatics. PET-MAD's energies favour large dipoles more than r²SCAN's do, so it probably exaggerates differences between layers. The slab's free faces can set its gap. The melt's height is fixed by an assumed volume for each oxide, which the added thickness mostly repeats.", "note": "This is one small glass. Its step scatters from glass to glass by 0.6 to 1.2 V, depending on the layer, so only the mean of many is a prediction. A state's shares are as the DFT code divides it among the atoms, and another division would give other shares.", "zero_of_the_shifts": "The blank only adds HfO₂ to HfO₂, which should shift nothing, yet its vacuum step lies 0.26 ± 0.05 V from that of the stack with no layer, for an unknown cause. So the zero of these shifts is unsure by about that much, and those from the blank were mostly more negative than the measured ones.", "threshold_shift_of_all_cells_V": {"mean": -0.656, "standard_error": 0.065, "cells": 125, "mean_from_the_stack_with_no_layer": -0.385}, "r2SCAN": {"vacuum_step_hafnia_less_silica_eV": -0.72, "slab_gap_eV": 3.134, "highest_filled_state_shares": {"O": 0.93, "Si": 0.0, "Hf": 0.06, "Po": 0.0, "Zr": 0.01}, "lowest_empty_state_shares": {"O": 0.47, "Si": 0.01, "Hf": 0.04, "Po": 0.43, "Zr": 0.06}, "threshold_shift_V": -0.906, "largest_force_left_eV_per_angstrom": 0.069, "dopants": {"Po": {"effective_coordination_number": 3.57, "oxygen_bond_angstrom": 2.066, "share_of_its_oxygens_on_Si": 0.08, "share_of_its_oxygens_on_Hf": 0.62}, "Zr": {"effective_coordination_number": 5.3, "oxygen_bond_angstrom": 2.074, "share_of_its_oxygens_on_Si": 0.25, "share_of_its_oxygens_on_Hf": 0.7}}, "Si_O_Si_bridges": 44, "oxygens_on_one_Si": 8, "O_O_bonds": 0}, "structure_from_the_learned_potentials": {"cell_angstrom": [10.5, 10.5, 30.0], "elements": "O Si O O O O O O O O O O O Si Si Si O O Si Si O O O O Si Si O Si Si O Si O Si O O O O Si O Si Si O O O Si O O O O O Si O O O O O O O Si O Si O Si O O Si Si Si Si O O O O Hf O O O Hf O O O Hf O O Hf O O Hf Hf O O Hf O O O O Hf O O O O Hf Hf O Hf O Hf Hf O Hf O O O Hf O O Hf O O Hf O O O Hf Hf O Hf O O O O Hf Hf O O Hf O O O O O Hf O O O O Po Zr Zr O O O Po O Po Po O O O O O O Zr O O Zr O O", "tags": "100110001110111100110010000011100110110001111101011010011110000111001100121121222111221122211111122121222221211212221121221121112212211221112221111111111111111111111111", "positions_angstrom": [[7.906, 7.869, 12.333], [8.002, 7.991, 6.303], [7.133, 3.147, 7.674], [8.137, 6.39, 9.646], [1.482, 6.735, 10.913], [8.863, 3.274, 5.766], [6.727, 7.056, 5.916], [1.797, 2.548, 8.753], [10.477, 7.964, 12.624], [7.45, 6.222, 15.073], [3.558, 7.932, 10.138], [3.029, 1.208, 6.839], [9.305, 10.235, 12.274], [5.339, 10.43, 12.092], [9.559, 3.547, 12.089], [2.713, 10.045, 13.015], [7.755, 9.486, 5.641], [6.931, 1.698, 5.417], [5.09, 5.097, 11.77], [2.253, 5.536, 14.882], [6.109, 5.636, 8.049], [7.339, 0.576, 7.778], [10.291, 3.568, 10.584], [2.779, 5.827, 8.655], [5.842, 5.8, 6.462], [6.678, 1.872, 8.544], [9.803, 2.257, 8.222], [6.895, 0.259, 6.219], [4.774, 8.854, 9.603], [1.778, 6.138, 13.472], [1.443, 7.306, 12.419], [10.271, 7.116, 8.434], [10.006, 3.238, 6.903], [5.417, 6.116, 12.954], [5.319, 3.492, 12.03], [5.298, 10.439, 6.221], [6.13, 5.306, 10.57], [6.608, 2.57, 11.624], [10.113, 4.796, 7.349], [2.876, 5.554, 7.055], [8.895, 7.682, 9.093], [6.919, 2.152, 10.088], [7.954, 3.327, 12.058], [5.505, 9.919, 10.574], [9.191, 8.652, 11.853], [10.179, 2.188, 12.762], [8.03, 8.326, 7.888], [3.63, 5.382, 11.115], [1.516, 6.285, 6.47], [3.758, 0.395, 12.14], [0.002, 0.801, 12.014], [4.183, 9.732, 8.387], [6.323, 1.173, 12.394], [0.881, 2.665, 6.254], [4.234, 6.1, 6.331], [9.314, 8.704, 10.248], [10.044, 7.255, 15.554], [5.501, 9.266, 13.156], [2.888, 6.448, 10.142], [3.01, 3.944, 6.862], [10.464, 6.344, 7.01], [6.355, 4.455, 5.647], [4.367, 0.51, 7.424], [3.142, 10.258, 14.572], [0.311, 1.051, 10.438], [6.552, 6.294, 9.42], [2.219, 2.569, 7.173], [7.271, 3.165, 6.061], [0.318, 2.403, 9.515], [5.934, 7.775, 9.363], [9.401, 7.14, 6.004], [5.075, 1.674, 8.327], [7.278, 8.486, 17.712], [9.186, 10.041, 24.155], [9.761, 4.749, 13.143], [5.438, 9.933, 20.01], [5.686, 8.578, 22.762], [9.367, 4.469, 20.728], [2.186, 0.8, 22.575], [2.187, 3.326, 22.763], [7.437, 0.835, 24.531], [5.686, 5.894, 20.44], [5.525, 2.585, 18.735], [10.182, 7.952, 18.15], [7.435, 7.459, 23.051], [3.934, 6.085, 24.522], [0.391, 0.459, 19.218], [3.475, 8.728, 15.849], [2.186, 10.043, 24.156], [3.937, 8.893, 24.582], [9.184, 0.795, 22.572], [5.779, 1.289, 20.347], [7.16, 7.294, 20.847], [0.79, 4.597, 20.874], [1.496, 8.821, 16.338], [9.399, 3.272, 18.983], [8.375, 7.641, 19.232], [3.936, 0.835, 24.526], [2.186, 8.576, 22.764], [5.802, 4.762, 17.189], [5.687, 6.052, 22.57], [2.091, 5.976, 20.335], [3.936, 2.21, 23.056], [9.186, 3.321, 22.766], [5.686, 4.794, 24.152], [7.433, 3.645, 24.581], [3.935, 7.461, 23.053], [1.049, 6.945, 17.094], [7.435, 8.893, 24.578], [4.127, 8.66, 19.356], [3.925, 1.944, 20.904], [0.437, 3.642, 24.581], [7.573, 2.016, 21.012], [5.687, 10.044, 24.155], [9.188, 8.572, 22.763], [0.433, 6.083, 24.531], [7.568, 3.909, 17.958], [7.115, 4.548, 19.968], [9.19, 6.045, 22.57], [2.028, 1.379, 20.275], [2.18, 6.049, 22.572], [3.937, 3.644, 24.581], [2.558, 8.459, 12.752], [6.354, 6.824, 16.948], [0.436, 7.456, 23.056], [0.905, 5.15, 15.752], [9.177, 0.799, 20.298], [4.182, 9.366, 17.478], [0.437, 8.892, 24.583], [7.436, 6.086, 24.523], [9.244, 9.295, 20.213], [2.186, 4.793, 24.154], [7.435, 2.208, 23.057], [2.603, 9.946, 19.945], [7.943, 6.005, 17.817], [0.436, 2.207, 23.055], [5.686, 3.327, 22.761], [2.266, 7.553, 18.746], [9.269, 10.469, 16.8], [5.285, 7.797, 15.469], [5.689, 0.801, 22.574], [9.186, 4.792, 24.155], [0.434, 0.833, 24.527], [9.433, 6.092, 19.821], [1.279, 0.233, 12.812], [3.23, 4.277, 14.748], [7.22, 0.25, 16.997], [0.479, 3.562, 17.607], [0.778, 8.956, 19.523], [2.862, 6.692, 15.862], [2.079, 2.625, 18.709], [7.883, 9.084, 14.875], [2.801, 2.224, 14.928], [3.909, 4.841, 19.897], [4.059, 3.736, 17.966], [9.852, 9.329, 15.199], [1.157, 2.402, 16.048], [0.833, 7.537, 20.948], [0.249, 2.039, 21.036], [4.089, 2.055, 16.41], [5.31, 6.993, 18.728], [3.905, 7.24, 20.928], [9.273, 5.426, 15.0], [7.572, 0.688, 18.971], [9.203, 4.155, 16.523], [6.505, 7.633, 13.766], [1.345, 5.239, 18.3], [7.481, 2.258, 16.78]]}, "structure_after_r2SCAN": {"cell_angstrom": [10.5, 10.5, 30.0], "elements": "O Si O O O O O O O O O O O Si Si Si O O Si Si O O O O Si Si O Si Si O Si O Si O O O O Si O Si Si O O O Si O O O O O Si O O O O O O O Si O Si O Si O O Si Si Si Si O O O O Hf O O O Hf O O O Hf O O Hf O O Hf Hf O O Hf O O O O Hf O O O O Hf Hf O Hf O Hf Hf O Hf O O O Hf O O Hf O O Hf O O O Hf Hf O Hf O O O O Hf Hf O O Hf O O O O O Hf O O O O Po Zr Zr O O O Po O Po Po O O O O O O Zr O O Zr O O", "tags": "100110001110111100110010000011100110110001111101011010011110000111001100121121222111221122211111122121222221211212221121221121112212211221112221111111111111111111111111", "positions_angstrom": [[7.79, 7.857, 12.313], [8.002, 7.991, 6.303], [7.133, 3.147, 7.674], [8.119, 6.398, 9.642], [1.425, 6.684, 10.902], [8.863, 3.274, 5.766], [6.727, 7.056, 5.916], [1.797, 2.548, 8.753], [10.375, 7.887, 12.632], [7.352, 6.043, 15.098], [3.512, 7.915, 10.14], [3.029, 1.208, 6.839], [9.237, 10.2, 12.279], [5.263, 10.36, 12.171], [9.517, 3.481, 12.108], [2.621, 9.926, 13.073], [7.755, 9.486, 5.641], [6.931, 1.698, 5.417], [5.049, 5.066, 11.768], [2.135, 5.382, 14.861], [6.109, 5.636, 8.049], [7.339, 0.576, 7.778], [10.258, 3.526, 10.604], [2.779, 5.827, 8.655], [5.842, 5.8, 6.462], [6.678, 1.872, 8.544], [9.803, 2.257, 8.222], [6.895, 0.259, 6.219], [4.73, 8.839, 9.613], [1.657, 6.059, 13.481], [1.338, 7.219, 12.42], [10.271, 7.116, 8.434], [10.006, 3.238, 6.903], [5.357, 6.038, 12.993], [5.284, 3.458, 11.979], [5.298, 10.439, 6.221], [6.088, 5.35, 10.583], [6.56, 2.503, 11.633], [10.113, 4.796, 7.349], [2.876, 5.554, 7.055], [8.895, 7.682, 9.093], [6.908, 2.094, 10.098], [7.916, 3.234, 12.084], [5.411, 9.868, 10.646], [9.102, 8.617, 11.868], [10.16, 2.131, 12.774], [8.03, 8.326, 7.888], [3.584, 5.363, 11.128], [1.516, 6.285, 6.47], [3.679, 0.314, 12.25], [-0.045, 0.742, 12.016], [4.183, 9.732, 8.387], [6.239, 1.124, 12.423], [0.881, 2.665, 6.254], [4.234, 6.1, 6.331], [9.289, 8.687, 10.266], [9.926, 7.054, 15.644], [5.429, 9.203, 13.246], [2.85, 6.428, 10.151], [3.01, 3.944, 6.862], [10.464, 6.344, 7.01], [6.355, 4.455, 5.647], [4.367, 0.51, 7.424], [2.983, 10.093, 14.651], [0.3, 1.022, 10.445], [6.532, 6.31, 9.42], [2.219, 2.569, 7.173], [7.271, 3.165, 6.061], [0.313, 2.381, 9.522], [5.904, 7.787, 9.338], [9.401, 7.14, 6.004], [5.075, 1.674, 8.327], [7.164, 8.243, 17.763], [9.089, 9.722, 24.239], [9.683, 4.669, 13.186], [5.32, 9.647, 20.08], [5.589, 8.258, 22.846], [9.256, 4.202, 20.834], [2.089, 0.481, 22.659], [2.09, 3.007, 22.848], [7.339, 0.515, 24.615], [5.572, 5.633, 20.52], [5.347, 2.213, 18.81], [10.085, 7.679, 18.218], [7.338, 7.14, 23.136], [3.837, 5.766, 24.607], [0.299, 0.174, 19.298], [3.367, 8.532, 15.894], [2.089, 9.724, 24.241], [3.84, 8.574, 24.667], [9.087, 0.476, 22.656], [5.677, 0.992, 20.453], [7.051, 7.007, 20.906], [0.678, 4.308, 20.932], [1.4, 8.591, 16.434], [9.283, 2.978, 19.069], [8.266, 7.38, 19.293], [3.839, 0.516, 24.611], [2.089, 8.256, 22.848], [5.682, 4.502, 17.28], [5.59, 5.732, 22.654], [1.989, 5.686, 20.418], [3.839, 1.891, 23.14], [9.089, 3.002, 22.851], [5.589, 4.475, 24.236], [7.336, 3.326, 24.666], [3.837, 7.142, 23.138], [0.964, 6.689, 17.16], [7.338, 8.574, 24.662], [4.012, 8.38, 19.423], [3.822, 1.646, 20.995], [0.34, 3.323, 24.666], [7.478, 1.737, 21.097], [5.59, 9.725, 24.239], [9.09, 8.253, 22.848], [0.336, 5.764, 24.616], [7.499, 3.696, 18.003], [6.972, 4.271, 19.998], [9.092, 5.725, 22.655], [1.937, 1.078, 20.371], [2.083, 5.73, 22.657], [3.84, 3.325, 24.665], [2.472, 8.352, 12.758], [6.226, 6.577, 16.998], [0.338, 7.136, 23.141], [0.811, 4.984, 15.739], [9.09, 0.524, 20.399], [4.037, 9.13, 17.55], [0.34, 8.573, 24.667], [7.338, 5.767, 24.607], [9.15, 9.016, 20.286], [2.088, 4.474, 24.239], [7.338, 1.888, 23.141], [2.488, 9.642, 20.056], [7.84, 5.784, 17.835], [0.339, 1.888, 23.14], [5.589, 3.008, 22.845], [2.167, 7.266, 18.816], [9.135, 10.246, 16.89], [5.208, 7.645, 15.527], [5.592, 0.482, 22.659], [9.089, 4.473, 24.239], [0.337, 0.513, 24.611], [9.276, 5.795, 19.878], [1.199, 0.133, 12.838], [3.072, 4.105, 14.64], [7.1, 0.011, 17.135], [0.375, 3.255, 17.742], [0.671, 8.668, 19.618], [2.786, 6.487, 15.879], [2.009, 2.341, 18.794], [7.827, 8.875, 14.908], [2.668, 2.082, 14.945], [3.796, 4.568, 19.95], [3.961, 3.435, 18.078], [9.757, 9.11, 15.332], [1.072, 2.205, 16.119], [0.719, 7.224, 21.018], [0.161, 1.749, 21.116], [3.99, 1.933, 16.366], [5.202, 6.732, 18.792], [3.807, 6.955, 21.002], [9.162, 5.225, 15.083], [7.461, 0.384, 19.08], [9.142, 3.935, 16.608], [6.455, 7.544, 13.828], [1.234, 4.957, 18.341], [7.366, 2.005, 16.907]]}, "run_times": ["melt and quench of 2 cells with the learned potential PET-MAD, 64 runs (168 atoms): 2,238 to 5,325 s each on 4 vCPUs (AMD EPYC, Intel Xeon).", "r²SCAN relaxation, 127 runs (168 atoms): 553 to 5,381 s each on 16 vCPUs (AMD EPYC, Intel Xeon).", "HSE06 single point, 4 runs (168 atoms): 785 to 1,457 s each on 16 vCPUs (AMD EPYC, Intel Xeon)."]}